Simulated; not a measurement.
{"formula": "ThOs2B2", "space_group": "Fddd", "property": "surface energy and work function", "of": {"face": "(0 0 1)", "termination": "Os, with ThB2 at 1.14 Å beneath it as cut"}, "method": {"name": "r²SCAN on a slab", "program": "dft", "known_error": "In our r²SCAN tests, work functions were 0.2 eV too low on average and up to 0.7 (37 faces of 16 crystals), and five elements' mean surface energies within 21% of measurement; compounds' are untested."}, "notes": ["The surface stress is rough: in our test on one face of a metal, it went from 0.8 to 1.9 N/m with the mesh and the thickness.", "The slab is bare and stoichiometric. A learned potential (PET-OMat) chose its cut and starting positions, from which r²SCAN relaxed it. A reconstruction may have been missed, and no other thickness was tried.", "The values leave out spin–orbit coupling."], "values": {"surface_energy_J_per_m2": 2.41, "work_function_eV": 3.46, "tensile_surface_stress_averaged_over_directions_N_per_m": 1.0, "outer_atoms_move_out_from_slab_middle_A": {"Os": -0.25}}, "structure": {"origin_choice": 2, "cell": {"a": 6.6, "b": 9.075, "c": 10.123}, "sites": [["Th", "8a", 0.125, 0.125, 0.125], ["Os", "16g", 0.125, 0.125, 0.4875], ["B", "16f", 0.125, 0.4418, 0.125]], "relaxed_in": "r²SCAN", "starting_structure": "a calculated one from the Materials Project", "slab": {"atoms": 30, "thickness_A": 15.2, "surface_cell": {"a": 5.61, "b": 5.61, "gamma": 107.9}}}, "ground_state": {"method": "r²SCAN", "program": "dft", "energy_above_hull_meV_per_atom": 0, "magnetic_order": "none"}, "notes_on_the_results": {"notes": ["The cut breaks 13.4 Os–B (2.17 Å), 13.4 Os–Os (2.78 to 2.82 Å), 13.4 Th–B (3.08 Å), 13.4 Th–Os (3.58 Å) and 6.7 Th–Th (3.78 Å) bonds per nm², for the two new faces together."]}, "run_times": {"this_property": ["The learned potential PET-OMat, first guess at the structure, which DFT may not use (10 atoms): 10 s on 4 vCPUs (AMD EPYC).", "The learned potential PET-OMat, screening and relaxations of candidate slabs, 3 runs (at most 112 atoms): from 44 s (1 face) to 2.9 min (13 faces) on 16 vCPUs (Intel Xeon), summing to 4.8 min.", "r²SCAN relaxation in a fixed cell, 3 runs (30 atoms, cell with vacuum): from 39 s (42 k-points, 7 steps) to 45 s (49 k-points, 5 steps) on 16 vCPUs (AMD EPYC), summing to 2.1 min.", "r²SCAN single point, 6 runs: from 18 s (10 atoms, 1,215 k-points) to 57 s (30 atoms, 90 k-points, cell with vacuum) on 16 vCPUs (AMD EPYC), summing to 3.6 min.", "Together these used 2.8 vCPU-hours.", "These runs were for 3 cuts of its faces together."]}}